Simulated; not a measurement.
{"formula": "Cu6AuGa", "space_group": "P-6m2", "property": "relaxed structure and formation energy", "method": {"name": "r²SCAN", "program": "dft", "known_error": "On alloys and other crystals with few anions or none in our tests, it missed measured formation enthalpies by 0.05 eV per atom and volumes by 1.5% on average. Its competing phases and elements may have used any of our builds. Put on one zero, their energies agreed within 0.13 meV per atom in nine of ten, but about one magnetic run in fifty ended in another state."}, "notes": ["A learned potential took the relaxation's first steps, and DFT finished it. No distortion of lower symmetry was looked for, except any that an order of spins or orbitals brings, so the crystal may be unstable against one.", "The values with spin–orbit coupling rest on a further run, with no atom moved. All the others leave it out.", "The hull is built from a list of measured and predicted phases of these elements, in the same method. Most of those were relaxed by a learned potential and then loosely by DFT, which in a few left the potential's cell as it was.", "In our tests the cohesive energies of 22 transition metals missed by 0.4 eV per atom on average, and a compound carries its elements' errors in proportion.", "The states at the Fermi level are averaged over about 0.1 eV.", "A label such as Cu1 counts that element's sites, in the structure's order.", "The formation energy is relative to fcc Cu, fcc Au and α-Ga.", "Our list of phases has no other structure of this formula, so none was compared."], "structure": {"cell": {"a": 5.237, "c": 4.256}, "sites": [["Cu", "3j", 0.5012, 0.4988, 0], ["Cu", "3k", 0.8268, 0.1732, 0.5], ["Au", "1a", 0, 0, 0], ["Ga", "1d", "1/3", "2/3", 0.5]], "relaxed_in": "r²SCAN", "before_relaxation": {"source": "a calculated one from the Alexandria database", "space_group": "P-6m2", "cell": {"a": 5.291, "c": 4.338}, "sites": [["Cu", "3j", 0.5011, 0.4989, 0], ["Cu", "3k", 0.8275, 0.1725, 0.5], ["Au", "1a", 0, 0, 0], ["Ga", "1d", "1/3", "2/3", 0.5]]}}, "values": {"formation_energy_eV_per_atom": -0.064, "energy_above_hull_meV_per_atom": 9, "cohesive_energy_eV_per_atom": 3.77, "band_gap_eV": 0.0, "states_at_fermi_level_per_eV_per_atom": 0.25, "unenhanced_sommerfeld_coefficient_mJ_per_K2_per_mol_of_atoms": 0.59, "density_g_per_cm3": 10.64, "volume_Å3_per_atom": 12.64, "magnetic_order": "none", "formation_energy_with_spin_orbit_eV_per_atom": -0.071, "band_gap_with_spin_orbit_eV": 0.0, "states_at_fermi_level_with_spin_orbit_per_eV_per_atom": 0.25, "dimensions_of_bonding": 3, "is_polar": false, "nearest_neighbours_Å": {"Cu–Cu": 2.52, "Cu–Au": 2.62, "Cu–Ga": 2.62}, "neighbours": {"Cu1": "8 Cu (4 at 2.59, 2 at 2.60 and 2 at 2.64 Å), 2 Ga at 2.62 Å and 2 Au at 2.62 Å [anticuboctahedron]", "Cu2": "8 Cu (2 at 2.52, 4 at 2.59 and 2 at 2.72 Å), 2 Ga at 2.62 Å and 2 Au at 2.64 Å [anticuboctahedron]", "Au": "12 Cu (6 at 2.62 and 6 at 2.64 Å) [anticuboctahedron]", "Ga": "12 Cu at 2.62 Å [anticuboctahedron]"}, "shortest_distances_of_other_pairs_Å": {"Au–Ga": 3.7}, "lowest_mixture_of_other_formulas": [{"formula": "Cu3Au", "space_group": "Pm-3m", "share_of_atoms": 0.5, "formation_energy_eV_per_atom": -0.041, "structure_is_from": "the Materials Project"}, {"formula": "Cu3Ga", "space_group": "P6_3/mmc", "share_of_atoms": 0.5, "formation_energy_eV_per_atom": -0.105, "structure_is_from": "the Materials Project"}], "energy_above_that_mixture_meV_per_atom": 9}, "notes_on_the_results": {"notes": ["The relaxed crystal is itself among the listed phases, one from Alexandria.", "No lower state came from starting with parallel spins."]}, "run_times": {"relaxation_and_ground_state": ["The learned potential PET-MAD, first guess at the structure, which DFT may not use (8 atoms): 10 s on 4 vCPUs (Intel Xeon).", "r²SCAN single point, 5 runs (8 atoms): from 12 s (392 k-points, light settings) to 16 s (392 k-points, spin-polarised, light settings) on 4 vCPUs (Intel Xeon), summing to 71 s.", "r²SCAN relaxation (8 atoms, 441 k-points, 5 steps): 14 s on 4 vCPUs (Intel Xeon 6975P-C).", "r²SCAN single point with band energies (8 atoms, 576 k-points, bands at 209 k-points): 25 s on 4 vCPUs (AMD EPYC 9R45).", "r²SCAN single point with density of states (8 atoms, 252 k-points, 2,016-point k-mesh for the density of states): 24 s on 4 vCPUs (Intel Xeon 6975P-C).", "r²SCAN+SOC single point with density of states (8 atoms, 252 k-points, 2,016-point k-mesh for the density of states): 42 s on 4 vCPUs (Intel Xeon 6975P-C).", "Together these used 12 vCPU-minutes."]}}